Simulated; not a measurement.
{"formula": "La2Ni4AlP3", "space_group": "P-4m2", "property": "plasma frequency and Fermi velocity", "method": {"name": "r²SCAN", "program": "The DFT code and BoltzTraP2 26.3.1", "known_error": "In our tests on 28 metals, its plasma frequencies missed the measured ones by 13% in the median and were mostly too high, most of all in the magnets Fe and FeSn, at 1.7 and 2.6 times the measured."}, "notes": ["BoltzTraP2 interpolated the bands from 324 irreducible k-points. The sums over the Fermi surface are at 300 K, without spin–orbit coupling. The plasma frequency is Drude's, unscreened. All electrons are taken to have one mean free path λ, which isn't calculated. Correlations that make electrons heavier are left out."], "structure": {"cell": {"a": 4.021, "c": 9.665}, "sites": [["La", "2g", 0, 0.5, 0.2418], ["Ni", "1a", 0, 0, 0], ["Ni", "1b", 0.5, 0.5, 0], ["Ni", "2g", 0, 0.5, 0.6295], ["Al", "1c", 0.5, 0.5, 0.5], ["P", "1d", 0, 0, 0.5], ["P", "2g", 0, 0.5, 0.8745]], "relaxed_in": "r²SCAN", "starting_structure": "a calculated one from the Alexandria database"}, "values": {"plasma_frequency_eV": 3.74, "rms_fermi_velocity_1e5_m_per_s": 4.27, "resistivity_times_mean_free_path_1e-16_ohm_m2": 15.7, "lowest_plasma_frequency_eV": 2.93, "highest_plasma_frequency_eV": 4.09, "resistivity_times_mean_free_path_along_best_axis_1e-16_ohm_m2": 12.8, "resistivity_times_mean_free_path_along_worst_axis_1e-16_ohm_m2": 28.3}, "ground_state": {"method": "r²SCAN", "program": "dft", "energy_above_hull_meV_per_atom": 101, "magnetic_order": "none"}, "notes_on_the_results": {"notes": ["The plasma frequency is 4.09 eV in the ab plane and 2.93 along c, with a root mean square of 3.74. On their own k-mesh, these sums have 0.46 states per eV and atom at the Fermi level.", "The resistivity times λ is 12.8 × 10⁻¹⁶ Ω m² in the ab plane and 28.3 along c, with a harmonic mean of 15.7."]}, "run_times": {"this_property": ["r²SCAN single point with band energies (10 atoms, 294 k-points, bands at 60 k-points): 25 s on 4 vCPUs (AMD EPYC).", "r²SCAN single point with band energies, 4 runs (10 atoms, 294 k-points): from 12 s (bands at 135 k-points) to 21 s (bands at 320 k-points) on 16 vCPUs (AMD EPYC), summing to 69 s.", "BoltzTraP2, band interpolation and Boltzmann transport, 3 runs (10 atoms, 6 bands): from 5 s (60 irreducible k-points) to 6 s (324 irreducible k-points) on 4 vCPUs (AMD EPYC), summing to 16 s.", "Together these used 21 vCPU-minutes."]}}